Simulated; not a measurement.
{"property": "formation energy and charge levels of a defect in a 2D semiconductor or insulator", "host": "monolayer WS₂ (2H)", "formula": "WS2", "defect": "Cl on a site of S beside a vacancy on a site of S in the same plane of atoms", "symbol": "Cl_S–v_S", "series": ["Atoms on a site of S, beside a vacancy on a site of S in the same plane of atoms, in monolayer WS₂, with what is put in changing", "Monolayers with Cl on the site of an anion beside a vacancy on the site of an anion in the same plane of atoms, with the host changing"], "method": "Plane-wave PAW DFT in our DFT code, on a free-standing monolayer that repeats only in its plane, with no symmetry and no vibrations. r²SCAN+rVV10 made 54 rough relaxations in a cell of 48 sites at one k-point, from different sites, remade bonds, random moves and net spins, and from the lowest neutral shapes among 120 relaxations in the learned potential PET-MAD and in another. r²SCAN+rVV10 relaxed the lowest few at each charge in the main cell of 108 sites at Γ, and HSE06, which has no dispersion here, relaxed the lowest few of those, and each charge's shape at the next. r²SCAN+rVV10 also tried HSE06's lowest. rev-vdW-DF2 relaxed only r²SCAN+rVV10's lowest, or failing that HSE06's. Each of these three functionals has its own lattice, which is held. Forces were brought under 0.025 eV/Å. The charges from −2 to +2 were tried. The screened hybrid is a single point on HSE06's structure. It is r²SCAN with a share of exact exchange that follows the sheet's calculated screening, from 7% at short range to 100% at long range. Spin–orbit coupling is only in the values that name it, which are single points with any moment along the normal. Each listed charge's lowest state in the main cell was tested by our DFT code's search for lower electronic states. A charged cell is corrected to a lone defect by our own form of the dielectric-slab correction (after Komsa and others, Phys. Rev. X 4, 031044), with r²SCAN+rVV10's static polarisabilities and the far atoms' potentials.", "lab_check_and_known_error": "This kind missed its lab check for levels, sites and ionisation energies, and passed it for the type of doping. The levels were measured by tunnelling in Mo and W dichalcogenides on substrates, while these sheets are free, and are themselves uncertain by 0.1 to 0.35 eV. With spin–orbit shifts added, HSE06's one-electron levels missed 21 measured depths by 0.30 eV on average (14% of the gap, against a mark of 10%), mostly by being shallower, and ordered 87% of clearly different pairs rightly. Its charge transition levels missed 12 by 0.29 eV (15%), the screened hybrid's by 0.27 (14%), and both ordered only 55% rightly. HSE06 had the measured type of doping in 24 of 26 cases, and the site, shape or spin in 10 of 14, some of them measured on thicker crystals, and two hosts' ionisation energies missed by 3% on average. Before doubtful measurements were set aside those were 25 of 29, 10 of 15 and, for three hosts, 6%. No formation energy was checked against a measurement. In r²SCAN+rVV10, and mostly in Mo and W dichalcogenides, a cell about twice as large moved formation energies and levels by 0.02 eV on average (under 1% of the mean energy or gap), though a shallow carrier's can move by 0.2. In that functional VASP repeated 49 formation energies to 0.02 eV on average (0.7% of their mean size), and 99 levels to under 0.01 eV (0.3% of the gap). In 59 cases from across this kind, a search with three times the starts found an HSE06 state that was over 0.1 eV lower (4% of a typical gap) at 10 of 195 charges, by up to 0.85 eV, though at none in a Mo or W dichalcogenide.", "definitions": "A defect counts as named while its guests stay near their sites and no other atom leaves its own by most of a bond. Other defects of the same atoms, such as swaps, weren't searched in full. Charge transition levels are thermodynamic, between the lowest shapes and spins found at each charge, and include the weakly screened energy of charging a sheet in vacuum. Of the band gaps, only the screened hybrid's and G₀W₀'s have that energy too, so a level just beyond another method's edge (a negative depth) can be inside a free sheet's gap. The screened hybrid's depths can be a few tenths of an eV too large, as its gap is mostly wider than G₀W₀'s and lacks spin–orbit coupling. A substrate or a dielectric would narrow the gap, and make donors and acceptors shallower. A carrier spreads over the cell if its mean weight on the outer half of the atoms is over 60% of that on all. A charge that is only such a carrier isn't counted, and a method that doesn't hold a charge has no value for its levels. A defect that is positive at mid-gap acts as a donor, and one that is negative as an acceptor, while a neutral one may still be a deep trap. There two charges are given where a level lies within 0.1 eV, and a neutral defect's spread carrier counts as given up. The screening length is 2π times the in-plane polarisability. One-electron levels are Kohn–Sham eigenvalues above that method's valence band, aligned by the far atoms with no charge correction. They're among the ten bands on either side of the last filled one, less those that spread over the cell. Without spin or spin–orbit coupling each holds two electrons. HSE06's solid reservoirs have r²SCAN+rVV10's cells, which are scaled to its own minimum unless they hold layers, chains or molecules. In a limit that is rich in one of the host's elements, the monolayer sets the other's, and no further compound is considered. A method in which the monolayer is unstable against its elements has no such limits. Heights count from the bent sheet, and nearest atoms are in Å from the defect's middle, with z along the normal. Moments are Hirshfeld's. A small v is a vacancy.", "notes": ["At the charge +2, r²SCAN+rVV10 didn't hold a further hole at the defect.", "In r²SCAN+rVV10 the level to the charge -2 lies well inside the conduction band, and isn't listed."], "host_values": {"lattice_constants_Å": {"HSE06": [3.159], "r²SCAN+rVV10": [3.17], "rev-vdW-DF2": [3.173]}, "bonds_in_HSE06_Å": {"W–S": [2.4]}, "band_gap_eV": {"HSE06": 2.36, "screened hybrid": 2.93, "r²SCAN+rVV10": 1.97, "rev-vdW-DF2": 1.86, "r²SCAN+rVV10 with spin–orbit coupling": 1.71, "G₀W₀ from r²SCAN, on HSE06's structure": 2.7}, "valence_band_from_the_vacuum_eV": {"HSE06": -6.11, "screened hybrid": -6.43, "r²SCAN+rVV10": -5.95, "rev-vdW-DF2": -5.93, "r²SCAN+rVV10 with spin–orbit coupling": -5.72}, "static_screening_length_in_r²SCAN+rVV10_Å": 37.7, "formation_energy_eV_per_formula_unit": {"HSE06": -2.74, "r²SCAN+rVV10": -2.55, "rev-vdW-DF2": -2.49}}, "formation_energy_when_neutral_eV": {"from Cl₂ gas and α-S": {"HSE06": 4.33, "r²SCAN+rVV10": 4.05, "rev-vdW-DF2": 3.98}, "on the two limits": "They are lower bounds, since a guest's own compounds with the host's elements may form first, which can raise them by several eV.", "W-rich, with Cl from Cl₂ gas": {"HSE06": 1.59, "r²SCAN+rVV10": 1.5, "rev-vdW-DF2": 1.49}, "S-rich, with Cl from Cl₂ gas": {"HSE06": 4.33, "r²SCAN+rVV10": 4.05, "rev-vdW-DF2": 3.98}}, "energy_to_part_it_into_its_two_neutral_defects_eV": {"HSE06": 0.54, "r²SCAN+rVV10": 0.54, "rev-vdW-DF2": 0.51}, "charge_with_the_Fermi_level_at_mid_gap": {"HSE06": "0", "screened hybrid": "0", "r²SCAN+rVV10": "0", "rev-vdW-DF2": "0"}, "charges_stable_within_the_gap": {"HSE06": [1, 0, -1], "screened hybrid": [1, 0, -1]}, "charge_transition_levels": [{"transition": "(+1/0)", "from_the_vacuum_eV": {"HSE06": -5.14, "screened hybrid": -5.18, "r²SCAN+rVV10": -5.17, "rev-vdW-DF2": -5.2, "r²SCAN+rVV10 with spin–orbit coupling": -5.17}, "above_the_valence_band_eV": {"HSE06": 0.97, "screened hybrid": 1.25, "r²SCAN+rVV10": 0.78, "rev-vdW-DF2": 0.73, "r²SCAN+rVV10 with spin–orbit coupling": 0.55}, "below_the_conduction_band_eV": {"HSE06": 1.39, "screened hybrid": 1.67, "r²SCAN+rVV10": 1.19, "rev-vdW-DF2": 1.14, "r²SCAN+rVV10 with spin–orbit coupling": 1.16}}, {"transition": "(0/-1)", "from_the_vacuum_eV": {"HSE06": -4.05, "screened hybrid": -4.09, "r²SCAN+rVV10": -4.12, "rev-vdW-DF2": -4.25, "r²SCAN+rVV10 with spin–orbit coupling": -4.13}, "above_the_valence_band_eV": {"HSE06": 2.06, "screened hybrid": 2.34, "r²SCAN+rVV10": 1.83, "rev-vdW-DF2": 1.68, "r²SCAN+rVV10 with spin–orbit coupling": 1.59}, "below_the_conduction_band_eV": {"HSE06": 0.3, "screened hybrid": 0.59, "r²SCAN+rVV10": 0.14, "rev-vdW-DF2": 0.18, "r²SCAN+rVV10 with spin–orbit coupling": 0.12}}], "agreement_of_the_methods": "HSE06, r²SCAN+rVV10 and rev-vdW-DF2 agree on the sign of the formation energy from the elements, and span 0.35 eV, or 8% of the largest. HSE06, screened hybrid, r²SCAN+rVV10 and rev-vdW-DF2 agree on its charge at mid-gap. From the vacuum, the 4 functionals' (+1/0) levels span 0.06 eV, or 3% of HSE06's gap. From the vacuum, the 4 functionals' (0/-1) levels span 0.20 eV, or 8% of HSE06's gap.", "states": [{"charge": 1, "method": "HSE06", "net_spin_μB": 0, "structure": "One Cl lies 0.05 Å outwards and 0.10 Å sideways from a site of S, with 3 W at 2.44 and 2.48 (×2) Å. A site of S is empty, and around it W–W is 3.00 (×2) and 3.03 Å, against 3.16 Å in the perfect sheet. The two sites are 3.15 Å apart, in one plane of atoms.", "Bader_charges_e": ["Cl -0.54"], "one_electron_levels_in_the_gap_eV": {"HSE06": ["1.68: empty, 68% on W, 30% on S", "1.75: empty, 67% on W, 30% on S"], "r²SCAN+rVV10 with spin–orbit coupling": ["0.97 (×2): empty", "1.18 (×2): empty", "1.56 (×2): empty"]}, "charge_correction_eV": 0.79, "nearest_atoms": ["Cl 0.77 -1.32 1.58", "W -0.79 -0.39 -0.09", "W 0.74 2.19 -0.10", "W 0.80 -3.24 0.00", "W -2.29 2.20 -0.11", "W 2.38 -0.48 -0.04", "S -2.31 -1.31 1.51", "S 0.76 3.98 1.50", "S 2.30 1.33 1.51", "S -2.30 3.98 1.49", "S -3.84 1.33 1.50", "S 0.79 -1.41 -1.56", "S 3.95 -1.39 1.54", "S 2.39 -4.13 1.56", "S -0.77 -4.13 1.56", "S -0.78 1.32 -1.71"]}, {"charge": 0, "method": "HSE06", "net_spin_μB": 1, "structure": "One Cl lies 0.13 Å sideways from a site of S, with 3 W at 2.48 (×2) and 2.49 Å. A site of S is empty, and around it W–W is 2.93, 3.06 and 3.11 Å, against 3.16 Å in the perfect sheet. The two sites are 3.16 Å apart, in one plane of atoms.", "largest_moments_μB": ["W 0.43", "W 0.38"], "Bader_charges_e": ["Cl -0.56"], "one_electron_levels_in_the_gap_eV": {"HSE06": ["1.00: up, filled, 69% on W, 29% on S", "2.18: up, empty, 71% on W, 28% on S", "2.05: down, empty, 65% on W, 31% on S", "2.23: down, empty, 71% on W, 26% on S"], "r²SCAN+rVV10 with spin–orbit coupling": ["0.83: filled", "1.32: empty", "1.52: empty", "1.60: empty"]}, "nearest_atoms": ["Cl 0.75 -1.32 1.56", "W -2.25 2.15 -0.09", "W 0.82 -3.24 -0.01", "W -0.85 -0.42 -0.11", "W 2.40 -0.46 -0.06", "W 0.81 2.22 -0.16", "S -2.27 3.96 1.49", "S -3.82 1.30 1.51", "S 2.32 1.35 1.49", "S 0.80 3.97 1.48", "S -2.33 -1.34 1.52", "S 0.80 -1.41 -1.56", "S 3.96 -1.38 1.53", "S 2.40 -4.13 1.56", "S -0.76 -4.13 1.56", "S -0.74 1.31 -1.72"]}, {"charge": -1, "method": "HSE06", "net_spin_μB": 0, "structure": "One Cl lies 0.08 Å outwards and 0.17 Å sideways from a site of S, with 3 W at 2.50, 2.52 and 2.57 Å. A site of S is empty, and around it W–W is 2.81, 3.06 and 3.18 Å, against 3.16 Å in the perfect sheet. The two sites are 3.15 Å apart, in one plane of atoms.", "Bader_charges_e": ["Cl -0.58"], "one_electron_levels_in_the_gap_eV": {"HSE06": ["1.31: filled, 67% on W, 30% on S"], "r²SCAN+rVV10 with spin–orbit coupling": ["1.08 (×2): filled"]}, "charge_correction_eV": 0.78, "nearest_atoms": ["Cl 0.74 -1.30 1.60", "W -0.91 -0.35 -0.04", "W 0.83 -3.23 0.01", "W -2.29 2.10 -0.11", "W 2.45 -0.43 -0.10", "W 0.89 2.12 -0.21", "S 0.82 3.89 1.42", "S -2.27 3.92 1.48", "S 0.77 -1.37 -1.52", "S -2.35 -1.33 1.56", "S -3.83 1.28 1.52", "S 2.37 1.33 1.50", "S 2.41 -4.13 1.57", "S 3.97 -1.38 1.51", "S -0.74 -4.13 1.58", "S -0.74 1.31 -1.73"], "next_states_found": [{"higher_by_eV": {"HSE06": 0.15}, "net_spin_μB": 2, "structure": "One Cl lies 0.08 Å outwards and 0.10 Å sideways from a site of S, with 3 W at 2.47 and 2.49 (×2) Å. A site of S is empty, and around it W–W is 3.05, 3.08 and 3.11 Å, against 3.16 Å in the perfect sheet. The two sites are 3.16 Å apart, in one plane of atoms."}]}], "run_times": ["r²SCAN+rVV10 single point in our DFT code (48 atoms): 13 s on 4 vCPUs (AMD EPYC).", "r²SCAN+rVV10 rough relaxations of the search, up to eight in turn, in our DFT code, 15 runs (47 atoms): 34 to 1,735 s each on 4 vCPUs (AMD EPYC, Intel Xeon).", "relaxations with a learned potential, and not DFT (47 atoms): 7 s on one shared H100.", "relaxations with the learned potential PET-MAD, and not DFT (47 atoms): 108 s on 16 vCPUs (AMD EPYC).", "r²SCAN+rVV10 single point in our DFT code, 5 runs (107 to 108 atoms): 21 to 85 s each on 16 vCPUs (AMD EPYC, Intel Xeon).", "r²SCAN+rVV10 relaxation in our DFT code, 7 runs (107 atoms): 31 to 322 s each on 16 vCPUs (AMD EPYC, Intel Xeon).", "HSE06 single point in our DFT code (108 atoms): 15 s on one H200.", "HSE06 relaxation in our DFT code, 5 runs (107 atoms): 10 to 27 s each on one H200.", "HSE06 search for a lower electronic state in our DFT code, 3 runs (107 atoms): 31 to 38 s each on one H200.", "r²SCAN+rVV10 search for a lower electronic state in our DFT code, 3 runs (107 atoms): 134 to 288 s each on 16 vCPUs (AMD EPYC, Intel Xeon).", "screened hybrid single point in our DFT code (108 atoms): 20 s on one H200.", "screened hybrid single point with a search for a lower electronic state in our DFT code, 3 runs (107 atoms): 28 to 67 s each on one H200.", "rev-vdW-DF2 single point in our DFT code (108 atoms): 19 s on 16 vCPUs (AMD EPYC).", "rev-vdW-DF2 relaxation with a search for a lower electronic state in our DFT code, 3 runs (107 atoms): 59 to 146 s each on 16 vCPUs (AMD EPYC).", "r²SCAN+rVV10 spin–orbit single point in our DFT code (108 atoms): 9 s on one H200.", "r²SCAN+rVV10 spin–orbit single point with a search for a lower electronic state in our DFT code, 3 runs (107 atoms): 13 to 25 s each on one H200."]}